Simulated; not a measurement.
{"formula": "LaThSe2", "space_group": "R-3m", "property": "relaxed structure and formation energy", "method": {"name": "r²SCAN+rVV10", "program": "our DFT code"}, "notes": ["A learned potential took the relaxation's first steps, and DFT finished it. No distortion of lower symmetry was looked for, except any that an order of spins or orbitals brings, so the crystal may be unstable against one.", "The values with spin–orbit coupling rest on a further run, with no atom moved. All the others leave it out. In our tests on ThN and ThTe, the coupling raised the formation energy by 0.01 eV per atom in our DFT code, but by 0.06 and 0.03 in VASP.", "The hull is built from a list of measured and predicted phases of these elements, in the same method. Most of those were relaxed by a learned potential and then loosely by DFT, which in a few left the potential's cell as it was.", "In our tests the cohesive energies of Th to Cm missed by up to 1 eV per atom.", "The states at the Fermi level are averaged over about 0.1 eV.", "The formation energy is relative to double hcp La, fcc Th and trigonal Se.", "Our list of phases has no other structure of this formula, so none was compared.", "Thorium has no stable isotope, so this crystal is radioactive."], "values": {"formation_energy_eV_per_atom": -1.997, "energy_above_hull_meV_per_atom": 14, "cohesive_energy_eV_per_atom": 5.99, "band_gap_eV": 0.0, "states_at_fermi_level_per_eV_per_atom": 0.66, "unenhanced_sommerfeld_coefficient_mJ_per_K2_per_mol_of_atoms": 1.56, "density_g_per_cm3": 8.15, "volume_Å3_per_atom": 26.93, "magnetic_order": "none", "formation_energy_with_spin_orbit_eV_per_atom": -1.989, "band_gap_with_spin_orbit_eV": 0.0, "states_at_fermi_level_with_spin_orbit_per_eV_per_atom": 0.66, "dimensions_of_bonding": 3, "is_polar": false, "nearest_neighbours_Å": {"Th–Se": 2.98, "La–Se": 3.02}, "neighbours": {"La": "6 Se at 3.02 Å [LaSe₆ octahedron]", "Th": "6 Se at 2.98 Å [ThSe₆ octahedron]", "Se": "3 Th at 2.98 Å and 3 La at 3.02 Å"}, "lowest_mixture_of_other_formulas": [{"formula": "LaSe", "space_group": "Fm-3m", "share_of_atoms": 0.5, "formation_energy_eV_per_atom": -2.274, "structure_is_from": "the Materials Project"}, {"formula": "ThSe", "space_group": "P4/nmm", "share_of_atoms": 0.5, "formation_energy_eV_per_atom": -1.748, "structure_is_from": "our own calculations"}], "energy_above_that_mixture_meV_per_atom": 14}, "structure": {"cell": {"a": 4.218, "c": 20.976}, "sites": [["La", "3a", 0, 0, 0], ["Th", "3b", 0, 0, 0.5], ["Se", "6c", 0, 0, 0.2484]], "relaxed_in": "r²SCAN+rVV10", "before_relaxation": {"source": "a calculated one from the Alexandria database", "space_group": "R-3m", "cell": {"a": 4.211, "c": 21.28}, "sites": [["La", "3a", 0, 0, 0], ["Th", "3b", 0, 0, 0.5], ["Se", "6c", 0, 0, 0.2486]]}}, "notes_on_the_results": {"notes": ["Through its 6 Se, La shares edges with 6 La and 6 Th, and corners with 6 Th. Through its 6 Se, Th shares edges with 6 La and 6 Th, and corners with 6 La.", "No lower state came from starting with parallel or opposed spins."], "on_the_method": {"known_error": "On compounds with a large volume per atom in our tests, it missed measured formation enthalpies by 0.06 eV per atom and volumes by 1.7% on average. Its competing phases and elements may have used any of our builds. Put on one zero, their energies agreed within 0.13 meV per atom in nine of ten, but about one magnetic run in fifty ended in another state."}}, "run_times": {"relaxation_and_ground_state": ["The learned potential PET-MAD, first guess at the structure, which DFT may not use (4 atoms): 12 s on 4 vCPUs (AMD EPYC).", "Our DFT code, r²SCAN+rVV10 single point, 7 runs: from 3 s (4 atoms, 338 k-points, light settings) to 6 s (8 atoms, 169 k-points, spin-polarised, light settings) on 4 vCPUs (AMD EPYC), summing to 30 s.", "Our DFT code, r²SCAN+rVV10 single point, 2 runs (8 atoms, 196 k-points, spin-polarised, light settings): 5 to 8 s each on 16 vCPUs.", "Our DFT code, r²SCAN+rVV10 relaxation (4 atoms, 392 k-points, 4 steps): 6 s on 4 vCPUs (AMD EPYC).", "Our DFT code, r²SCAN+rVV10 relaxation (4 atoms, 2,048 k-points, 5 steps): 14 s on 16 vCPUs (Intel Xeon).", "Our DFT code, r²SCAN+rVV10 single point with band energies (4 atoms, 500 k-points, bands at 213 k-points): 6 s on 4 vCPUs (AMD EPYC).", "Our DFT code, r²SCAN+rVV10 single point with density of states (4 atoms, 1,372 k-points): 8 s on 4 vCPUs (AMD EPYC).", "Our DFT code, r²SCAN+rVV10+SOC single point with density of states (4 atoms, 1,372 k-points): 26 s on 16 vCPUs (Intel Xeon).", "Together these used 18 vCPU-minutes."]}}